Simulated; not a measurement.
{"formula": "NaMg3AlMo5O20", "space_group": "P-1", "property": "elastic stiffness", "method": {"name": "r²SCAN, from the stresses under strains of about 1% with the atoms relaxed, at 0 K", "program": "dft", "known_error": "In our tests of r²SCAN on semiconductors and insulators without moments, the bulk modulus was typically 6% from the measured one (167 crystals), and the shear modulus 4%, mostly too high (57)."}, "notes": ["The constants are the independent ones, in Voigt's notation, with x along a and y in the plane of a and b.", "The first three moduli are a polycrystal's, as Hill's means of Reuss's and Voigt's bounds, and they give the sound speeds and the Debye temperature. The hydrostatic bulk modulus is a single crystal's, in the limit of zero pressure. The minimum conductivity is Cahill's estimate of what vibrations alone would carry in the same solid fully disordered, at high temperature, and isn't the crystal's.", "An elastically stable crystal can still have unstable vibrations.", "The remaining notes are on the crystal's structure and ground state.", "In a wide-gap oxide of Ti, V, Nb, Ta, Mo or W, the gap in r²SCAN is typically 0 to 15% below the measured edge of absorption, by our tests."], "values": {"bulk_modulus_GPa": 69.2, "shear_modulus_GPa": 34.4, "young_modulus_GPa": 88.6, "poisson_ratio": 0.29, "elastically_stable": true, "elastic_constants_GPa": {"C11": 163, "C12": 41.3, "C13": 30.3, "C22": 143, "C23": 36.4, "C33": 113, "C44": 27.3, "C55": 27.3, "C66": 26.0, "C14": -0.3, "C15": 1.7, "C16": 1.6, "C24": 3.4, "C25": -0.7, "C26": 9.2, "C34": -9.2, "C35": -3.3, "C36": 0.5, "C45": 1.0, "C46": -1.4, "C56": -2.2}, "density_g_per_cm3": 3.75, "hydrostatic_bulk_modulus_GPa": 67.9, "bulk_modulus_bounds_GPa": [67.9, 70.5], "shear_modulus_bounds_GPa": [32.0, 36.8], "universal_anisotropy_index": 0.79, "bulk_over_shear_modulus": 2.01, "young_moduli_along_x_y_z_GPa": [147, 120, 96.8], "linear_compressibilities_along_x_y_z_per_TPa": [3.83, 4.3, 6.6], "longitudinal_sound_speed_km_per_s": 5.54, "transverse_sound_speed_km_per_s": 3.03, "mean_sound_speed_km_per_s": 3.38, "debye_temperature_K": 421, "minimum_lattice_thermal_conductivity_W_per_m_K": 1.1}, "structure": {"cell": {"a": 6.846, "b": 6.929, "c": 17.607, "alpha": 87.94, "beta": 87.7, "gamma": 78.66}, "sites": [["Na", "2i", 0.1086, 0.3363, 0.3107], ["Mg", "2i", 0.168, 0.0853, 0.1138], ["Mg", "2i", 0.1837, 0.8277, 0.4932], ["Mg", "2i", 0.2231, 0.5722, 0.8746], ["Al", "2i", 0.2523, 0.3008, 0.7358], ["Mo", "2i", 0.2139, 0.8257, 0.2824], ["Mo", "2i", 0.2484, 0.5466, 0.0876], ["Mo", "2i", 0.2722, 0.3063, 0.5308], ["Mo", "2i", 0.2714, 0.0611, 0.9032], ["Mo", "2i", 0.3179, 0.7799, 0.6928], ["O", "2i", 0.037, 0.6682, 0.2675], ["O", "2i", 0.085, 0.388, 0.1229], ["O", "2i", 0.1251, 0.1334, 0.5049], ["O", "2i", 0.1462, 0.8712, 0.879], ["O", "2i", 0.1559, 0.0562, 0.2338], ["O", "2i", 0.1616, 0.7941, 0.1134], ["O", "2i", 0.1764, 0.7998, 0.6117], ["O", "2i", 0.1949, 0.8767, 0.3781], ["O", "2i", 0.1996, 0.5311, 0.4814], ["O", "2i", 0.1969, 0.1215, 0.9959], ["O", "2i", 0.2266, 0.589, 0.7517], ["O", "2i", 0.2346, 0.2853, 0.8428], ["O", "2i", 0.2525, 0.3432, 0.6309], ["O", "2i", 0.26, 0.5354, 0.9887], ["O", "2i", 0.2859, 0.0197, 0.7324], ["O", "2i", 0.4355, 0.2969, 0.333], ["O", "2i", 0.4666, 0.7184, 0.2619], ["O", "2i", 0.4752, 0.0355, 0.1028], ["O", "2i", 0.4777, 0.457, 0.1284], ["O", "2i", 0.4819, 0.7905, 0.494]], "relaxed_in": "r²SCAN", "starting_structure": "a calculated one from the Materials Project"}, "ground_state": {"method": "r²SCAN", "program": "dft", "energy_above_hull_meV_per_atom": 0, "magnetic_order": "none"}, "run_times": {"this_property": ["r²SCAN relaxation in a fixed cell for the elastic constants, 13 runs (60 atoms, 32 k-points): from 48 s (6 steps) to 3.1 min (7 steps) on 16 vCPUs, summing to 24 min."]}}